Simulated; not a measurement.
{"formula": "Ag4Zn5Ga2", "space_group": "C2/m", "property": "optical response and colour of a metal", "method": {"name": "r²SCAN", "program": "dft", "known_error": "In our tests on 21 metals, its reflectance near 633 nm missed the measured one by 4 percentage points in the median, but by 19 to 28 in copper, TiN and AuAl₂, and in an earlier test by 38 in VN."}, "notes": ["The spectrum is that of independent particles, without local fields or spin–orbit coupling. The free electrons' damping isn't calculated, but taken as 0.1 eV. The transitions between bands are smeared by 0.1 eV, and their lifetimes, which would smooth peaks and dips, are left out.", "A reflectance is a flat surface's at normal incidence, and the colour is that of its mirror reflection in daylight. They and ε are means over polarisations. The film is free-standing and has that mean ε, and the sunlight is AM1.5G. The sphere is far smaller than the wavelength, and a value for a range is a mean over photon energy.", "r²SCAN puts the filled d bands of Ag too high, so any transitions from them begin too low, in a true metal by some tenths of an eV.", "The lowest plasmon is taken as the first energy at which ε₁ rises through zero with an ε₂ under 2, or under 5 if that zero is sharp. The strongest peak of energy loss can lie far higher. Over 8 eV ε₁ often grazes zero, so the plasmon can be many eV wide, and another zero could have counted. Its energy hasn't been tested against measurement."], "structure": {"cell": {"a": 18.415, "b": 2.925, "c": 6.653, "beta": 93.24}, "sites": [["Ag", "4i", 0.0916, 0, 0.6866], ["Ag", "4i", 0.4549, 0, 0.6701], ["Zn", "2a", 0, 0, 0], ["Zn", "4i", 0.3152, 0, 0.5388], ["Zn", "4i", 0.3691, 0, 0.9706], ["Ga", "4i", 0.2307, 0, 0.8262]], "relaxed_in": "r²SCAN", "starting_structure": "a calculated one from the Alexandria database"}, "values": {"unscreened_plasma_energy_of_free_electrons_eV": 6.94, "least_unscreened_plasma_energy_over_polarisations_eV": 6.75, "polarisation_of_plasmon_and_onset": "none, as they are those of the mean ε", "lowest_plasmon_eV": 10.68, "interband_onset_eV": null, "reflectance_percent": {"450 nm": 79, "550 nm": 80, "633 nm": 81, "650 nm": 80}, "permittivity_at_633_nm": {"ε1": -29, "ε2": 25}, "interband_ε2": {"0.5 eV": 108, "0.75 eV": 74, "1 eV": 60, "1.25 eV": 45, "1.5 eV": 40, "2 eV": 23, "3 eV": 8.5, "5 eV": 2.8}, "plasmonic_quality_−ε1/ε2_at_633_nm": 1.2, "colour_CIELAB": {"L*": 92, "a*": 0, "b*": 1, "C*": 1}, "sunlight_absorbed_by_an_opaque_piece_percent": 19, "daylight_through_a_10_nm_film_percent": 15, "width_of_hyperbolic_range_eV": 0.0, "absorption_of_a_small_sphere_in_water_um2_per_um3": {"400 to 700 nm": 8.1, "700 to 1350 nm": 2.2}, "mean_interband_ε2_from_800_to_2500_nm": 61}, "ground_state": {"method": "r²SCAN", "program": "dft", "energy_above_hull_meV_per_atom": 69, "magnetic_order": "none"}, "notes_on_the_results": {"notes": ["The free electrons' plasma energy is 6.94 eV (7.2 at 37° from a, 6.8 along b and 6.8 at 40° from c). With the transitions between bands, the lowest plasmon lies at 10.68 eV, where the mean ε₁ rises through zero and ε₂, with the free electrons' part, is 1.2.", "The mean ε₂ of the transitions between bands is already over 1 at 0.3 eV, the lowest energy that is looked at, so no onset is given. A clear window, in which it stays under 1 just above the plasmon, is looked for only where the plasmon lies under 5 eV.", "At 633 nm, depending on the polarisation, the reflectance runs from 76 to 83%, a contrast of 7 points.", "The absorption of a small sphere of it in water has no strong, clear peak between 0.5 and 5 eV, but rises to 178 μm² per μm³ by 5 eV. The sphere's plasmon needs ε₁ near −3.5 and a small ε₂."]}, "run_times": {"this_property": ["r²SCAN single point with independent-particle optics (11 atoms, 360 k-points, 180-point k-mesh for the optics, 136 bands, k·p interpolation between the k-points): 82 s on 16 vCPUs (Intel Xeon)."]}}